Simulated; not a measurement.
{"formula": "ZnIn2S4", "space_group": "R3m", "property": "Bader charges", "method": {"name": "r²SCAN+rVV10, with Bader's analysis of the density", "program": "our DFT code", "known_error": "In our tests on over 100 crystals, our DFT code's and VASP's mean charges of an element differed by 0.01 e in the median, and by about 0.3 e at most, in perchlorates, where our DFT code's match a calculation with all the electrons."}, "notes": ["Sites are numbered by element in the order of the structure's list, and are given only where an element's atoms differ by 0.05 e or more.", "A Bader charge is not an oxidation state: in a salt it's usually smaller, and in an alloy it also counts how the atoms share the space.", "Our own script averages the atoms' charges, and gives any maximum of the density on a bond between two like atoms of a non-metal or metalloid to those atoms.", "The remaining notes are on the crystal's structure and ground state.", "A real form can lie above another if it is made at high pressure or temperature. DFT can also misrank two forms, as r²SCAN puts rutile above anatase, and hcp Co above bcc."], "caution": "The crystal's structure or ground state is in some doubt; see the notes after the results.", "structure": {"cell": {"a": 3.875, "c": 73.333}, "sites": [["Zn", "3a", 0, 0, 0], ["Zn", "3a", 0, 0, 0.1668], ["In", "3a", 0, 0, 0.2814], ["In", "3a", 0, 0, 0.448], ["In", "3a", 0, 0, 0.5606], ["In", "3a", 0, 0, 0.7272], ["S", "3a", 0, 0, 0.0461], ["S", "3a", 0, 0, 0.1317], ["S", "3a", 0, 0, 0.2129], ["S", "3a", 0, 0, 0.5071], ["S", "3a", 0, 0, 0.5939], ["S", "3a", 0, 0, 0.6737], ["S", "3a", 0, 0, 0.7605], ["S", "3a", 0, 0, 0.9652]], "relaxed_in": "r²SCAN+rVV10", "starting_structure": "a measured one from the Crystallography Open Database"}, "values": {"mean_charges_e": {"Zn": 0.96, "In": 1.38, "S": -0.93}, "charges_of_unlike_sites_e": {"In1": 1.44, "In2": 1.45, "In3": 1.31, "In4": 1.31, "S1": -0.83, "S2": -0.92, "S3": -0.83, "S4": -0.97, "S5": -1.0, "S6": -0.96, "S7": -1.0, "S8": -0.92}, "mean_basin_volumes_Å3": {"Zn": 13.4, "In": 16.9, "S": 27.9}}, "ground_state": {"method": "r²SCAN+rVV10", "program": "our DFT code", "energy_above_hull_meV_per_atom": 78, "magnetic_order": "none"}, "notes_on_the_results": {"notes": ["The remaining notes are on the crystal's structure and ground state.", "The crystal's relaxation moved far from the starting structure.", "The crystal lies 78 meV per atom above another structure of this formula, one from the Materials Project in space group Fd-3m.", "At its size, the gap in r²SCAN+rVV10 is typically 20 to 40% too narrow, by our tests, and can be under half the real one."]}, "run_times": {"this_property": ["Our DFT code, r²SCAN+rVV10 single point with Bader charges (14 atoms, 169 k-points): 52 s on 4 vCPUs (AMD EPYC)."]}}